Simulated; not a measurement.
{"formula": "Au6Zn6Ga", "space_group": "P6/mmm", "property": "Bader charges", "method": {"name": "r²SCAN, with Bader's analysis of the density", "program": "our DFT code", "known_error": "In our tests on over 100 crystals, our DFT code's and VASP's mean charges of an element differed by 0.01 e in the median, and by about 0.3 e at most, in perchlorates, where our DFT code's match a calculation with all the electrons."}, "notes": ["Sites are numbered by element in the order of the structure's list, and are given only where an element's atoms differ by 0.05 e or more.", "A Bader charge is not an oxidation state: in a salt it's usually smaller, and in an alloy it also counts how the atoms share the space.", "Our own script averages the atoms' charges, and gives any maximum of the density on a bond between two like atoms of a non-metal or metalloid to those atoms.", "Electrons between the atoms, as in an electride, count as an atom's unless the density has a maximum there.", "The values leave out spin–orbit coupling."], "values": {"mean_charges_e": {"Au": -0.54, "Zn": 0.45, "Ga": 0.52}, "charges_of_unlike_sites_e": {"Au1": -0.67, "Au2": -0.4, "Au3": -0.55}, "mean_basin_volumes_Å3": {"Au": 21.0, "Zn": 11.7, "Ga": 16.6}}, "structure": {"cell": {"a": 5.23, "c": 8.971}, "sites": [["Au", "2c", "1/3", "2/3", 0], ["Au", "2d", "1/3", "2/3", 0.5], ["Au", "2e", 0, 0, 0.3355], ["Zn", "6i", 0.5, 0, 0.2495], ["Ga", "1a", 0, 0, 0]], "relaxed_in": "r²SCAN", "starting_structure": "a calculated one from the Alexandria database"}, "ground_state": {"method": "r²SCAN", "program": "our DFT code", "energy_above_hull_meV_per_atom": 93, "magnetic_order": "none"}, "run_times": {"this_property": ["Our DFT code, r²SCAN single point with Bader charges (13 atoms, 600 k-points): 67 s on 4 vCPUs (Intel Xeon)."]}}